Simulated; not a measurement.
{"formula": "EuTe", "space_group": "Fm-3m", "property": "the elastic constants, and the bulk, shear and Young's moduli, in HSE06+D3", "method": {"name": "small strains in HSE06, starting from the crystal as relaxed in HSE06+D3", "program": "dft", "run_in": "HSE06+D3", "as_run": ["The DFT code strained the relaxed crystal in HSE06+D3. Its stresses aren't corrected for its coarse k-mesh, since r²SCAN may not hold this insulator's state."], "in_general": "The crystal is relaxed in HSE06, with D3 dispersion if its ground state is in HSE06+D3 or has layers, chains or molecules, and strained slightly along each independent direction, in its magnetic order. Each cell's atoms are relaxed on a coarse k-mesh, and r²SCAN's change of stress on a fine one corrects for that, except in magnetic, correlated or nearly gapless insulators. The moduli are Hill's means at 0 K. The DFT code relaxes the crystal and each strained cell's atoms, and gives the stresses. Our own scripts combine them and fit the constants."}, "notes": ["The DFT code strained the relaxed crystal in HSE06+D3. Its stresses aren't corrected for its coarse k-mesh, since r²SCAN may not hold this insulator's state."], "caution": "Some of these results are doubtful; see the notes after them.", "structure": {"cell": {"a": 6.476}, "sites": [["Eu", "4a", 0, 0, 0], ["Te", "4b", 0.5, 0.5, 0.5]], "relaxed_in": "HSE06+D3", "starting_structure": "a measured one from the Crystallography Open Database"}, "values": {"bulk_modulus_in_HSE06+D3_in_GPa": 40, "shear_modulus_in_HSE06+D3_in_GPa": 26, "Young's_modulus_in_HSE06+D3_in_GPa": 65}, "notes_on_the_results": {"notes": ["Elastic constants in GPa (atoms relaxed under strains of about 1%): C₁₁ = 110, C₁₂ = 5.0, C₄₄ = 16.1.", "A polycrystal, by Hill's mean: bulk modulus 39.9 GPa, shear modulus 26.4 GPa, Young's modulus 65.0 GPa, Poisson's ratio 0.23. The crystal is so anisotropic that the mean is only a rough guide, since Reuss's and Voigt's bounds put the shear modulus between 22.3 and 30.6 GPa."]}, "run_times": {"this_calculation": ["HSE06+D3 relaxation in a fixed cell for the elastic constants, 3 runs (2 atoms, 9×9×9 k-mesh, spin-polarised, 1 step): 98 s to 2.7 min each on 16 vCPUs (Intel Xeon), summing to 6.0 min."]}}